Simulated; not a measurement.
{"formula": "YUCl6", "space_group": "R-3", "property": "refractive index and optical absorption", "method": {"name": "r²SCAN+U by independent particles, moved to HSE06's gap, without excitons, local fields, phonons or spin–orbit coupling", "program": "dft", "known_error": "We have no test on magnets, and in our tests on 54 other crystals with direct gaps over 1.2 eV, it missed the refractive index measured below the gap by 3% on average."}, "notes": ["In a magnet one shift for all transitions is crude, and those within an ion's own shell, which colour many such crystals, are missing. With uranium, spin–orbit coupling could lower the edge by anything from almost nothing to about 1.2 eV, and no value from this spectrum is corrected for that. If p, d or f levels of uranium form a band edge, spin–orbit coupling mixes them, which can brighten a weak or forbidden transition, though not one that parity forbids. r²SCAN+U misplaces the f levels of uranium, so the transitions from or to them are unreliable.", "Spin–orbit coupling, which is left out, splits a partly filled f shell, and may change the gap and this spectrum markedly.", "The onsets share the error of HSE06's gap. We have no test on such magnets, and in our tests on four magnetic dioxides of actinides HSE06 missed the measured gap by 0.3 eV on average.", "Coordinates of k are in the reciprocal axes of the conventional cell.", "The remaining notes are on the crystal's structure and ground state.", "The ground state's moments on uranium are the spins alone, without the orbital moments that spin–orbit coupling brings. The real moments on uranium, and their order, may be quite different, or they may vanish.", "In our tests on UO₂, CeO₂ and CeF₃, the gap in r²SCAN+U was about 1 to 3 eV too narrow (against the measured gaps in Chen and Kaltsoyannis, J. Phys. Chem. C 126, 11426, 2022; Lukens et al., Chemical Science, 2023; and Itoh et al., Journal of Luminescence, 2009).", "With spin–orbit coupling a gap in r²SCAN+U is usually too narrow, so it needn't be nearer the real one than the gap without.", "r²SCAN+U can choose the wrong magnetic order, or give one to a crystal that really has none."], "caution": "The crystal's structure or ground state is in some doubt; see the notes after the results.", "structure": {"cell": {"a": 6.673, "c": 18.77}, "sites": [["Y", "3a", 0, 0, 0], ["U", "3b", 0, 0, 0.5], ["Cl", "18f", 0.0106, 0.3405, 0.7479]], "relaxed_in": "r²SCAN+U (U = 1 eV on uranium)", "starting_structure": "a calculated one from the Alexandria database"}, "values": {"refractive_index_at_long_wavelengths": 1.8, "electronic_permittivity": 3.25, "refractive_index_at_589_nm": 1.86, "refractive_index_at_589_nm_by_polarisation": {"across c": 1.85, "along c": 1.87}, "birefringence_at_long_wavelengths": 0.009, "birefringence_at_589_nm": 0.014, "abbe_number": 16, "onset_of_direct_absorption_at_1_per_μm_eV": 3.01, "onset_above_band_gap_eV": 0.01, "onset_of_direct_absorption_at_10_per_μm_eV": 3.21, "direct_absorption_at_589_nm_per_μm": 0, "efficiency_of_an_ideal_solar_cell_0.5_μm_thick_by_direct_absorption_percent": 4.4}, "ground_state": {"method": "r²SCAN+U", "program": "dft", "energy_above_hull_meV_per_atom": 52, "magnetic_order": "ferromagnetic", "kind_of_order_is_decided_in_this_method": false}, "notes_on_the_results": {"notes": ["Every transition is moved up by 0.70 eV, which makes the least direct gap 3.00 eV, as in HSE06. That is also its band gap.", "The transition across r²SCAN+U's least direct gap, at the zone-boundary point k = (0, 0.5, 1), is weak: its Kane energy 2|p|²/m is 0.20 eV, as a mean over polarisations (0.21 across c and 0.18 along c). That is summed over the 3 transitions within about 0.03 eV of the lowest. No transition at that point up to 3.0 eV higher has a mean Kane energy of 1 eV.", "The polarisations' onsets lie close together: their spread, from where one reaches 1 per μm to where all do, is 0.01 eV.", "Up to 10 eV, the mean ε₂, smoothed by 0.1 eV, has peaks of 0.88 at 3.2 eV, 0.77 at 3.7 eV and 4.8 at 6.8 eV.", "Sunlight (AM1.5G) offers 1.9 mA/cm² above the band gap of 3.00 eV, of which a film 500 nm thick on a mirror, with no reflection at its front, absorbs 1.8. With only the radiative loss of a perfect absorber with that gap, a film's efficiency would be 4.4%.", "The remaining notes are on the crystal's structure and ground state.", "The magnetic order is undecided, since the lowest states are too close to rank with confidence.", "The gap depends on the order: in r²SCAN+U and on the same k-points, another state, with opposed spins and no net moment, has a gap that is 0.10 eV wider."]}, "run_times": {"this_property": ["HSE06 single point with band energies, 2 runs (8 atoms, 3×3×3 k-mesh, bands at 3 k-points, spin-polarised): 2.2 min each on 16 vCPUs (Intel Xeon).", "PBEsol+U single point, 4 runs (8 atoms, 16 k-points, spin-polarised): 7 to 87 s each on 4 vCPUs, summing to 3.1 min.", "PBEsol+U search for the lowest filling of the orbitals (8 atoms, 16 k-points, spin-polarised, light settings): 6 s on 4 vCPUs (AMD EPYC).", "r²SCAN+U single point with independent-particle optics, 2 runs (8 atoms, 200 k-points, spin-polarised): 2.2 min (1 k-point for the optics, 33 empty bands) and 23 min (60 empty bands, k·p interpolation between the k-points) on 4 vCPUs (Intel Xeon).", "Together these used 3.0 vCPU-hours."]}}